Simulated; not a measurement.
{"formula": "W3NiIr4", "space_group": "I4/mmm", "property": "optical response and colour of a metal", "method": {"name": "r²SCAN", "program": "dft", "known_error": "In our tests on 21 metals, its reflectance near 633 nm missed the measured one by 4 percentage points in the median, but by 19 to 28 in copper, TiN and AuAl₂, and in an earlier test by 38 in VN."}, "notes": ["The spectrum is that of independent particles, without local fields or spin–orbit coupling. The free electrons' damping isn't calculated, but taken as 0.1 eV. The transitions between bands are smeared by 0.1 eV, and their lifetimes, which would smooth peaks and dips, are left out.", "A reflectance is a flat surface's at normal incidence, and the colour is that of its mirror reflection in daylight. They and ε are means over polarisations. The film is free-standing and has that mean ε, and the sunlight is AM1.5G. The sphere is far smaller than the wavelength, and a value for a range is a mean over photon energy.", "The lowest plasmon is taken as the first energy at which ε₁ rises through zero with an ε₂ under 2, or under 5 if that zero is sharp."], "structure": {"cell": {"a": 3.891, "c": 15.113}, "sites": [["W", "2a", 0, 0, 0], ["W", "4e", 0, 0, 0.2544], ["Ni", "2b", 0, 0, 0.5], ["Ir", "8g", 0, 0.5, 0.1215]], "relaxed_in": "r²SCAN", "starting_structure": "a calculated one from the Alexandria database"}, "values": {"unscreened_plasma_energy_of_free_electrons_eV": 4.29, "least_unscreened_plasma_energy_over_polarisations_eV": 2.92, "polarisation_of_plasmon_and_onset": "across c", "lowest_plasmon_eV": null, "interband_onset_eV": null, "reflectance_percent": {"450 nm": 60, "550 nm": 62, "633 nm": 62, "650 nm": 61}, "permittivity_at_633_nm": {"ε1": 6.1, "ε2": 38}, "interband_ε2": {"0.5 eV": 92, "0.75 eV": 66, "1 eV": 57, "1.25 eV": 40, "1.5 eV": 39, "2 eV": 38, "3 eV": 27, "5 eV": 13}, "colour_CIELAB": {"L*": 83, "a*": -1, "b*": 2, "C*": 2}, "sunlight_absorbed_by_an_opaque_piece_percent": 36, "daylight_through_a_10_nm_film_percent": 11, "width_of_hyperbolic_range_eV": 0.0, "absorption_of_a_small_sphere_in_water_um2_per_um3": {"400 to 700 nm": 8.1, "700 to 1350 nm": 3.2}, "mean_interband_ε2_from_800_to_2500_nm": 56}, "ground_state": {"method": "r²SCAN", "program": "dft", "energy_above_hull_meV_per_atom": 54, "magnetic_order": "none"}, "notes_on_the_results": {"notes": ["The free electrons' plasma energy is 4.29 eV (4.8 across c and 2.9 along c). The plasmon is given for light polarised across c, where the crystal conducts best. That polarisation's ε₁ first rises through zero at 1.27 eV, but with an ε₂ of 41 that is too damped to count as a plasmon. That polarisation has no plasmon up to 24 eV.", "For light polarised across c, the ε₂ of the transitions between bands is already over 1 at 0.3 eV, the lowest energy that is looked at, so no onset is given.", "The absorption of a small sphere of it in water has no strong, clear peak between 0.5 and 5 eV, but rises to 38 μm² per μm³ by 5 eV. The sphere's plasmon needs ε₁ near −3.5 and a small ε₂.", "From 0.34 eV to 1.26 eV, ε₁ is negative for one polarisation and positive for another, and that is the widest of several such stretches. But to count as hyperbolic it has to be larger in size than ε₂ in both, and no such range is 0.05 eV wide. Within that stretch it comes nearest at 0.70 eV, where ε is −32 + 77i across c and 28 + 67i along c."]}, "run_times": {"this_property": ["r²SCAN single point with independent-particle optics (8 atoms, 512 k-points, 142 bands, k·p interpolation between the k-points): 1.8 min on 4 vCPUs (Intel Xeon)."]}}